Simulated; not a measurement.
{"formula": "HfTiW4", "space_group": "F-43m", "property": "orbital make-up of the electronic states", "method": {"name": "r²SCAN, with Löwdin's projections of the states", "program": "our DFT code", "known_error": "In our tests on 61 crystals, our DFT code and VASP agreed within 0.05 eV on a centre and 1 point on a share nine times in ten, but another choice of orbitals often changes a share by 10 to 60% of itself, and typically moves a centre by 0.1 eV, or by 0.3 for an early metal's d and 0.7 for a metal's p."}, "notes": ["Our DFT code projects the states on free atoms' orbitals, made orthogonal by Löwdin's method, and our own script averages over energy, so counts and shares are approximate.", "A shell's centre is the mean energy of the middle 80% of its filled states, over all its element's atoms, and its marks are the means around their 10% and 90% points. Its count includes its share of the bonds, so a formally empty shell has one too.", "Energies are from the Fermi level, and states are counted down to −17 eV. A shell may have gaps between its marks, so its centre is a mean and needn't be a level. Weight in a distant band can pull a mark far out, and the centre too.", "Densities of states are of both spins, and are converged to about 5%, except beside narrow peaks and in dips. Those at the Fermi level are averaged over about 0.1 eV, so beside a steep edge they take in its tail.", "The rest of the states lies in shells that aren't named, such as most elements' outer s, or in no orbital, as between the atoms. Most metals' empty p shells aren't projected on, so their neighbours' counts and shares take in part of that weight.", "These states are calculated without spin–orbit coupling, which would split Hf 5d and W 5d."], "structure": {"cell": {"a": 7.516}, "sites": [["Hf", "4a", 0, 0, 0], ["Ti", "4c", 0.25, 0.25, 0.25], ["W", "16e", 0.6249, 0.6249, 0.6249]], "relaxed_in": "r²SCAN", "starting_structure": "a calculated one from the Materials Project"}, "values": {"filled_shells": {"Hf 5d": {"electrons_per_atom": 3.0, "centre_eV": -1.85, "lower_mark_eV": -4.3, "upper_mark_eV": -0.6}, "Ti 3d": {"electrons_per_atom": 2.7, "centre_eV": -1.34, "lower_mark_eV": -3.7, "upper_mark_eV": -0.5}, "W 5d": {"electrons_per_atom": 5.0, "centre_eV": -2.49, "lower_mark_eV": -4.5, "upper_mark_eV": -0.9}}, "states_at_the_fermi_level_per_eV_per_atom": 0.36, "mean_states_per_eV_per_atom_in_ranges_from_the_fermi_level": {"−1.5 to 0 eV": 1.11, "−0.3 to 0 eV": 0.43, "0 to 0.3 eV": 0.37, "0 to 1.5 eV": 0.8}, "shares_at_the_fermi_level_percent": {"W 5d": 61, "Ti 3d": 16, "Hf 5d": 10, "the rest": 12}, "states_at_the_fermi_level_per_eV_per_atom_of_its_element": {"Hf 5d": 0.22, "Ti 3d": 0.35, "W 5d": 0.33}}, "ground_state": {"method": "r²SCAN", "program": "our DFT code", "energy_above_hull_meV_per_atom": 61, "magnetic_order": "none"}, "notes_on_the_results": {"notes": ["Within 1.5 eV of the Fermi level the density of states, per eV and atom and averaged over about 0.1 eV, is highest (1.93) at +1.15 eV. It stays above half of that from +0.98 to +1.33 eV. Within 1.5 eV of the Fermi level it is lowest (0.36) at +0.05 eV."]}, "run_times": {"this_property": ["Our DFT code, r²SCAN single point with density of states (6 atoms, 8×8×8 k-mesh, 15×15×15 k-mesh for the density of states): 30 s on 4 vCPUs (AMD EPYC)."]}}